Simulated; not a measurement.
{"conductor": "HfSi2 (C49)", "space_group": "Cmcm (63)", "shape": "a free-standing (001) film", "atoms_in_the_bare_cut's_repeat": "Hf10Si20", "nominal_thickness_nm_at_r²SCAN's_lattice": 1.82, "series": ["The (001) films of HfSi2 (C49)", "Conductors' bare films of about 1.8 nm in thickness"], "about": "The ballistic conductance counts the channels that are open along the current, with the atoms at rest. It's the most that this perfect periodic structure could pass, with ideal contacts, and isn't a resistivity: a real line conducts far less once it's longer than a mean free path, and roughness can scatter its surface's states most.", "method": "Plane-wave PAW DFT in VASP, in r²SCAN, PBEsol, RPBE and PBEsol+SOC, at 450 eV, with the datasets Si and Hf_pv, about 15 Å of vacuum and no dipole correction. The structure is r²SCAN's, and in PBEsol and RPBE it's scaled evenly to that method's own bulk volume, without being relaxed again. PBEsol+SOC adds spin–orbit coupling to PBEsol's converged potential, without further self-consistency. The self-consistent run, which gives the work function, has a Gaussian smearing of 0.06 eV, and k-points that span 60 Å or more. In its fixed potential we took the bands and their slopes at 104 k-points in r²SCAN. Our own script then continued each level linearly across its cell of that mesh, found the chemical potential at 300 K, and averaged the number of open channels over the electrons' energies. The bulk's values are calculated likewise, along the same direction. The nominal thickness is that of a layer that holds the conductor's atoms at the bulk's mean volume for an atom. The excess energy is at 0 K, over as much of the bulk crystal as its atoms make. 1 fΩ m² is 10⁻¹⁵ Ω m², and one quantum is 77.5 µS.", "structure_found_by": "It's a flat cut through the crystal. It keeps r²SCAN's bulk lattice along its plane, in the shortest repeat. PBEsol relaxed all its atoms, both as cut and from a shaken start with no symmetry. The shaken one ended no lower, to within 9 meV, so r²SCAN then relaxed the other. Longer repeats and other packings weren't searched, so it needn't be the lowest form, and a real film might reconstruct or break up. r²SCAN's relaxation has 0.1 eV of smearing, and k-points that span 40 Å or more. With those it also tried a start with parallel moments and one with mixed signs. No moment of 0.1 μB stayed that lowers the cell by 3 meV, so the final runs start with no spin.", "tests": "Our sums gave free electrons' exact conductance within 1% in one, two and three dimensions, but they can miscount at a node or a small gap, usually upwards, unless the mesh there is very fine. Several metals' bulk conductances are within about 1% of those that a second code, our DFT code, gave by another method, and CoSi's and CuAl2's within 3%. A finer mesh moved most tested bulks' by at most about 1%. In seven films, of Cu, Ru, Mo, NiAl, MoP, CoSi and NbAs, a cutoff of 600 eV, 5 Å more vacuum, denser k-points or a finer mesh for the bands moved r²SCAN's conductance by at most 1.1%, its excess energy by 0.4% and its work function by 0.03 eV (0.7%). ", "lab_check": "The conductance hasn't been checked against measurements. The work functions missed our check, on 24 clean faces of ten elements, in films of 1.5 nm or more, against Derry, Kern and Worth's recommended values (as arXiv:1902.07811 quotes them). On average r²SCAN's were 0.28 eV (5.9%) off, PBEsol's 0.20 eV (4.2%) and RPBE's 0.41 eV (8.7%), mostly too low, where our mark was 5%. Their changes between faces were 38 to 43% off, against a mark of 35%, though about 89% had the right sign.", "results": {"r²SCAN": {"ballistic_conductance_along": {"[100]": {"in_quanta_of_2e2_over_h_per_nm_of_width": 6.34, "per_area_of_the_cross_section_per_fOhm_m2": 0.27, "the_bulk's_per_fOhm_m2": 0.365, "over_the_bulk's": 0.739, "quanta_with_the_chemical_potential_shifted_by_eV": {"-0.2": 7.7, "-0.1": 7.47, "+0.1": 5.1, "+0.2": 3.76}, "conductivity_over_the_bulk's_if_all_states_had_one_lifetime": 0.49}, "[1-10]": {"in_quanta_of_2e2_over_h_per_nm_of_width": 4.44, "per_area_of_the_cross_section_per_fOhm_m2": 0.189, "the_bulk's_per_fOhm_m2": 0.243, "over_the_bulk's": 0.779, "quanta_with_the_chemical_potential_shifted_by_eV": {"-0.2": 5.66, "-0.1": 5.52, "+0.1": 2.89, "+0.2": 1.8}, "conductivity_over_the_bulk's_if_all_states_had_one_lifetime": 0.55}}, "density_of_states_at_the_chemical_potential_per_eV_and_atom_of_the_conductor": 0.253, "the_bulk's_density_of_states": 0.216, "work_function_eV": 4.37, "excess_energy_eV_per_atom": 0.167, "excess_energy_per_nominal_surface_J_m2": 1.51}, "PBEsol": {"lengths_scaled_by": 0.9942, "ballistic_conductance_along": {"[100]": {"in_quanta_of_2e2_over_h_per_nm_of_width": 6.47, "per_area_of_the_cross_section_per_fOhm_m2": 0.277, "the_bulk's_per_fOhm_m2": 0.375, "over_the_bulk's": 0.74, "quanta_with_the_chemical_potential_shifted_by_eV": {"-0.2": 8.02, "-0.1": 7.49, "+0.1": 5.14, "+0.2": 4.03}, "conductivity_over_the_bulk's_if_all_states_had_one_lifetime": 0.498}, "[1-10]": {"in_quanta_of_2e2_over_h_per_nm_of_width": 4.33, "per_area_of_the_cross_section_per_fOhm_m2": 0.185, "the_bulk's_per_fOhm_m2": 0.259, "over_the_bulk's": 0.717, "quanta_with_the_chemical_potential_shifted_by_eV": {"-0.2": 5.99, "-0.1": 5.55, "+0.1": 2.76, "+0.2": 1.82}, "conductivity_over_the_bulk's_if_all_states_had_one_lifetime": 0.47}}, "density_of_states_at_the_chemical_potential_per_eV_and_atom_of_the_conductor": 0.259, "the_bulk's_density_of_states": 0.227, "work_function_eV": 4.38, "excess_energy_eV_per_atom": 0.184, "excess_energy_per_nominal_surface_J_m2": 1.67}, "RPBE": {"lengths_scaled_by": 1.0101, "ballistic_conductance_along": {"[100]": {"in_quanta_of_2e2_over_h_per_nm_of_width": 6.12, "per_area_of_the_cross_section_per_fOhm_m2": 0.258, "the_bulk's_per_fOhm_m2": 0.379, "over_the_bulk's": 0.681, "quanta_with_the_chemical_potential_shifted_by_eV": {"-0.2": 7.6, "-0.1": 7.3, "+0.1": 5.09, "+0.2": 4.07}, "conductivity_over_the_bulk's_if_all_states_had_one_lifetime": 0.458}, "[1-10]": {"in_quanta_of_2e2_over_h_per_nm_of_width": 4.36, "per_area_of_the_cross_section_per_fOhm_m2": 0.184, "the_bulk's_per_fOhm_m2": 0.25, "over_the_bulk's": 0.734, "quanta_with_the_chemical_potential_shifted_by_eV": {"-0.2": 5.86, "-0.1": 5.46, "+0.1": 2.78, "+0.2": 1.86}, "conductivity_over_the_bulk's_if_all_states_had_one_lifetime": 0.522}}, "density_of_states_at_the_chemical_potential_per_eV_and_atom_of_the_conductor": 0.266, "the_bulk's_density_of_states": 0.244, "work_function_eV": 4.18, "excess_energy_eV_per_atom": 0.144, "excess_energy_per_nominal_surface_J_m2": 1.27}, "PBEsol+SOC": {"lengths_scaled_by": 0.9942, "ballistic_conductance_along": {"[100]": {"in_quanta_of_2e2_over_h_per_nm_of_width": 5.83, "per_area_of_the_cross_section_per_fOhm_m2": 0.25, "the_bulk's_per_fOhm_m2": 0.369, "over_the_bulk's": 0.677, "quanta_with_the_chemical_potential_shifted_by_eV": {"-0.2": 7.64, "-0.1": 6.95, "+0.1": 4.84, "+0.2": 3.71}, "conductivity_over_the_bulk's_if_all_states_had_one_lifetime": 0.465}, "[1-10]": {"in_quanta_of_2e2_over_h_per_nm_of_width": 4.11, "per_area_of_the_cross_section_per_fOhm_m2": 0.176, "the_bulk's_per_fOhm_m2": 0.253, "over_the_bulk's": 0.695, "quanta_with_the_chemical_potential_shifted_by_eV": {"-0.2": 5.8, "-0.1": 5.37, "+0.1": 2.67, "+0.2": 1.7}, "conductivity_over_the_bulk's_if_all_states_had_one_lifetime": 0.467}}, "density_of_states_at_the_chemical_potential_per_eV_and_atom_of_the_conductor": 0.247, "the_bulk's_density_of_states": 0.231}}, "agreement_on_the_conductance_per_area": {"[100]": {"range_across_methods_as_percent_of_their_mean": 10, "it_is": "below the bulk's in every method"}, "[1-10]": {"range_across_methods_as_percent_of_their_mean": 7, "it_is": "below the bulk's in every method"}}, "inside_the_film": {"about": "In r²SCAN. The shares of the conductance along [100] weigh each state by its projections on the atoms' spheres, which favour d orbitals.", "layers": 10, "spacings_of_the_top_layers_in_the_bulk_and_here_A": [[1.819, 1.762], [1.819, 1.856], [1.819, 1.818]], "percent_of_the_conductance_by_layer_from_the_top": [["HfSi2", 11.9], ["HfSi2", 11.0], ["HfSi2", 9.0], ["HfSi2", 9.1], ["HfSi2", 9.0], ["HfSi2", 9.0], ["HfSi2", 9.1], ["HfSi2", 9.0], ["HfSi2", 11.0], ["HfSi2", 11.9]]}, "structure_in_r²SCAN": {"repeat_A": [[3.6583, 0.0, 0.0], [1.8291, 7.2929, 0.0]], "currents'_directions": {"[100]": [1.0, 0.0, 0.0], "[1-10]": [0.243, -0.97, 0.0]}, "atoms_A": [["Si", 5.487, 0.521, 7.376], ["Si", 5.487, -3.598, 7.587], ["Hf", 3.658, -1.515, 7.617], ["Si", 5.487, -0.761, 9.35], ["Si", 3.658, -3.656, 9.259], ["Hf", 1.829, -5.8, 9.258], ["Si", 5.487, 0.793, 11.133], ["Si", 5.487, -3.658, 11.138], ["Hf", 3.658, -1.541, 11.166], ["Si", 5.487, -0.756, 12.967], ["Si", 3.658, -3.656, 12.95], ["Hf", 1.829, -5.759, 12.973], ["Si", 5.487, 0.773, 14.793], ["Si", 5.487, -3.642, 14.793], ["Hf", 3.658, -1.541, 14.788], ["Si", 5.487, -0.773, 16.607], ["Si", 3.658, -3.651, 16.607], ["Hf", 1.829, -5.752, 16.612], ["Si", 5.487, 0.756, 18.433], ["Si", 5.487, -3.637, 18.45], ["Hf", 3.658, -1.534, 18.427], ["Si", 5.487, -0.793, 20.267], ["Si", 3.658, -3.634, 20.262], ["Hf", 1.829, -5.752, 20.234], ["Si", 5.487, 0.761, 22.05], ["Si", 5.487, -3.637, 22.141], ["Hf", 3.658, -1.493, 22.142], ["Si", 5.487, -0.521, 24.024], ["Si", 3.658, -3.695, 23.813], ["Hf", 1.829, -5.778, 23.783]]}, "run_times": ["r²SCAN relaxation of a bulk crystal, in VASP, 2 runs (6 atoms): 126 to 372 s each on 16 vCPUs (AMD EPYC, Intel Xeon).", "r²SCAN bands of a bulk crystal, in VASP (6 atoms): 3,902 s on 32 vCPUs (Intel Xeon).", "PBEsol relaxation of a bulk crystal, in VASP, 2 runs (6 atoms): 68 to 197 s each on 16 vCPUs (Intel Xeon).", "PBEsol bands of a bulk crystal, in VASP (6 atoms): 1,772 s on 32 vCPUs (Intel Xeon).", "RPBE relaxation of a bulk crystal, in VASP, 2 runs (6 atoms): 61 to 312 s each on 16 vCPUs (AMD EPYC).", "RPBE bands of a bulk crystal, in VASP (6 atoms): 1,816 s on 32 vCPUs (AMD EPYC).", "PBEsol bands with spin–orbit coupling of a bulk crystal, in VASP (6 atoms): 18,335 s on 32 vCPUs (AMD EPYC).", "PBEsol relaxation of a film, in VASP, 2 runs (30 atoms): 2,063 to 5,894 s each on 32 vCPUs (AMD EPYC).", "r²SCAN relaxation of a film, in VASP (30 atoms): 1,807 s on 32 vCPUs (AMD EPYC).", "r²SCAN single point of a film, in VASP, 2 runs (30 atoms): 1,003 to 2,026 s each on 32 vCPUs (AMD EPYC).", "r²SCAN bands of a film, in VASP (30 atoms): 3,384 s on 32 vCPUs (Intel Xeon).", "r²SCAN single point of a bulk crystal, in VASP (6 atoms): 799 s on 16 vCPUs (Intel Xeon).", "PBEsol bands of a film, in VASP (30 atoms): 2,261 s on 32 vCPUs (AMD EPYC).", "PBEsol single point of a bulk crystal, in VASP (6 atoms): 436 s on 16 vCPUs (AMD EPYC).", "RPBE bands of a film, in VASP (30 atoms): 1,701 s on 32 vCPUs (AMD EPYC).", "RPBE single point of a bulk crystal, in VASP (6 atoms): 396 s on 16 vCPUs (AMD EPYC).", "PBEsol bands with spin–orbit coupling of a film, in VASP (30 atoms): 5,441 s on 32 vCPUs (AMD EPYC)."]}